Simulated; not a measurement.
{"formula": "CsAgZrTe3", "space_group": "P2_1/m", "property": "relaxed structure and formation energy", "method": {"name": "r²SCAN+rVV10", "program": "dft", "known_error": "On compounds with a large volume per atom in our tests, it missed measured formation enthalpies by 0.06 eV per atom and volumes by 1.7% on average. Its competing phases and elements may have used any of our builds. Put on one zero, their energies agreed within 0.13 meV per atom in nine of ten, but about one magnetic run in fifty ended in another state."}, "notes": ["A learned potential took the relaxation's first steps, and DFT finished it. No distortion of lower symmetry was looked for, except any that an order of spins or orbitals brings, so the crystal may be unstable against one.", "The values with spin–orbit coupling rest on a further run, with no atom moved. All the others leave it out.", "The hull is built from a list of measured and predicted phases of these elements, in the same method. Most of those were relaxed by a learned potential and then loosely by DFT, which in a few left the potential's cell as it was.", "In our tests the cohesive energies of 22 transition metals missed by 0.4 eV per atom on average, and a compound carries its elements' errors in proportion.", "A label such as Te1 counts that element's sites, in the structure's order.", "The formation energy is relative to bcc Cs, fcc Ag, ω-Zr (lower in r²SCAN+rVV10 than its usual form) and trigonal Te.", "Our list of phases has no other structure of this formula, so none was compared.", "Its two gaps alone don't show whether spin–orbit coupling has inverted the bands.", "r²SCAN+rVV10 puts Cu's and Ag's filled d levels too high, so such a compound's gap is typically 0.6 to 1.1 eV too narrow, and can close.", "With spin–orbit coupling a gap in r²SCAN+rVV10 is usually too narrow, unless the bands are inverted, so it needn't be nearer the real one than the gap without."], "caution": "Some of these results are doubtful; see the notes after them.", "structure": {"cell": {"a": 9.547, "b": 4.256, "c": 10.951, "beta": 113.59}, "sites": [["Cs", "2e", 0.2495, 0.25, 0.2251], ["Ag", "2e", 0.4252, 0.25, 0.8988], ["Zr", "2e", 0.8034, 0.25, 0.3363], ["Te", "2e", 0.3915, 0.25, 0.6336], ["Te", "2e", 0.7501, 0.25, 0.0624], ["Te", "2e", 0.9686, 0.25, 0.6314]], "relaxed_in": "r²SCAN+rVV10", "before_relaxation": {"source": "a calculated one, made by putting other elements into a structure from the Materials Project or the Crystallography Open Database and relaxing it with the learned potential PET-OMat", "space_group": "P2_1/m", "cell": {"a": 9.728, "b": 4.285, "c": 11.344, "beta": 115.21}, "sites": [["Cs", "2e", 0.2503, 0.25, 0.2298], ["Ag", "2e", 0.421, 0.25, 0.8993], ["Zr", "2e", 0.8062, 0.25, 0.3304], ["Te", "2e", 0.3853, 0.25, 0.6417], ["Te", "2e", 0.7502, 0.25, 0.0625], ["Te", "2e", 0.964, 0.25, 0.6243]]}}, "values": {"formation_energy_eV_per_atom": -0.975, "energy_above_hull_meV_per_atom": 0, "cohesive_energy_eV_per_atom": 3.88, "band_gap_eV": 0.36, "gap_is_direct": false, "least_direct_gap_eV": 0.43, "density_g_per_cm3": 5.82, "volume_Å3_per_atom": 33.98, "magnetic_order": "none", "formation_energy_with_spin_orbit_eV_per_atom": -0.969, "band_gap_with_spin_orbit_eV": 0.23, "least_direct_gap_with_spin_orbit_eV": 0.31, "dimensions_of_bonding": 3, "is_polar": false, "nearest_neighbours_Å": {"Ag–Te": 2.79, "Zr–Te": 2.83, "Cs–Te": 3.74}, "neighbours": {"Cs": "8 Te at 3.74 to 4.37 Å and 2 Cs at 4.26 Å", "Ag": "4 Te (1 at 2.79, 2 at 2.84 and 1 at 2.90 Å), 2 Ag at 2.99 Å and 2 Zr at 3.38 Å [AgTe₄ tetrahedron, angles 97 to 117°]", "Zr": "6 Te at 2.83 to 2.98 Å and 2 Ag at 3.38 Å [ZrTe₆ octahedron, angles 80 to 105°]", "Te1": "1 Ag at 2.79 Å, 2 Zr at 2.93 Å and 3 Cs (2 at 3.80 and 1 at 4.12 Å)", "Te2": "1 Zr at 2.83 Å, 3 Ag (2 at 2.84 and 1 at 2.90 Å) and 3 Cs (2 at 3.80 and 1 at 4.37 Å)", "Te3": "3 Zr (2 at 2.96 and 1 at 2.98 Å) and 2 Cs at 3.74 Å"}, "lowest_mixture_of_other_formulas": [{"formula": "Cs2Ag2ZrTe4", "space_group": "C222", "share_of_atoms": 0.75, "formation_energy_eV_per_atom": -0.937, "structure_is_from": "the Materials Project"}, {"formula": "ZrTe2", "space_group": "P-3m1", "share_of_atoms": 0.25, "formation_energy_eV_per_atom": -1.057, "structure_is_from": "the Materials Project"}], "energy_above_that_mixture_meV_per_atom": -9}, "notes_on_the_results": {"notes": ["With a gap as narrow as this crystal's, r²SCAN+rVV10 can put the wrong valley lowest, as it does in Ge.", "Through its 4 Te, Ag shares edges with 2 Ag and 2 Zr, and corners with 2 Ag (Ag–Te–Ag 97°) and 1 Zr. Through its 6 Te, Zr shares edges with 2 Ag and 4 Zr, and a corner with 1 Ag. That count leaves out Cs.", "No moments survive from a start with parallel spins.", "The band gap is indirect, from Γ to the zone-boundary point k = (0, 0, 0.5). The least direct gap lies at Γ. Here k is in the reciprocal axes of the conventional cell."]}, "run_times": {"relaxation_and_ground_state": ["r²SCAN+rVV10 single point, 6 runs (12 atoms): from 6 s (32 k-points, light settings) to 45 s (120 k-points) on 4 vCPUs, summing to 1.9 min.", "r²SCAN+rVV10 relaxation (12 atoms, 48 k-points, 5 steps): 40 s on 4 vCPUs (Intel Xeon 6975P-C).", "r²SCAN+rVV10 single point with band energies, 2 runs (12 atoms, 60 k-points): 34 s (bands at 118 k-points) and 43 s (bands at 21 k-points) on 4 vCPUs (Intel Xeon).", "r²SCAN+rVV10+SOC single point with band energies (12 atoms, 32 k-points, bands at 12 k-points): 87 s on 4 vCPUs (Intel Xeon Platinum 8488C).", "r²SCAN+rVV10+SOC single point with band energies (12 atoms, 32 k-points, with a search for the band edges over many further k-points): 15 s on 16 vCPUs (AMD EPYC).", "Together these used 25 vCPU-minutes."]}}